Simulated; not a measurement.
{"formula": "Nb2CAs", "space_group": "P6_3/mmc", "property": "the optical frequencies, with the atoms that move in each", "method": {"name": "lattice dynamics at Γ, starting from the crystal as relaxed in AM05", "program": "VASP 6.6.1", "run_in": "AM05", "as_run": ["VASP calculated the vibrations at Γ from displacements in AM05, for the relaxed crystal."], "in_general": "The harmonic frequencies at the zone centre of the primitive cell are calculated in the ground state's own method and magnetic order, for a metal or an insulator. They leave out the longitudinal shift, anharmonicity and the rest of the zone, so they can't show that a crystal is stable. Against 15 or more crystals' measurements, r²SCAN's and HSE06's highest frequency was typically 2 or 3% off, more if soft. Our DFT code gives the force constants, or VASP the forces on displaced atoms, from which our own scripts take them. The scripts impose the crystal's symmetry and the acoustic sum rule, and find the modes."}, "notes": ["VASP calculated the vibrations at Γ from displacements in AM05, for the relaxed crystal."], "values": {"lowest_optical_vibration_at_Γ_in_cm⁻¹": 115, "highest_vibration_at_Γ_without_the_longitudinal_shift_in_cm⁻¹": 633}, "structure": {"cell": {"a": 3.29, "c": 11.91}, "sites": [["Nb", "4f", "1/3", "2/3", 0.5944], ["C", "2a", 0, 0, 0], ["As", "2c", "1/3", "2/3", 0.25]], "relaxed_in": "AM05", "starting_structure": "a calculated one from the Materials Project"}, "notes_on_the_results": {"notes": ["Optical vibrations at Γ in cm⁻¹, each with the element that has the largest share of its kinetic energy: 115 (×2, 94% Nb), 136 (×2, 68% As), 152 (96% Nb), 193 (63% As), 203 (×2, 73% As), 204 (×2, 100% Nb), 238 (×2, 68% Nb), 263 (71% As), 279 (100% Nb), 299 (63% Nb), 554 (96% C), 556 (96% C), 624 (×2, 94% C), 633 (×2, 94% C).", "Each element's frequency in cm⁻¹, if one of its atoms moved in every primitive cell, all in step, with the other atoms held, as a root mean square over sites and directions: Nb 208, C 589 and As 196. That leaves out the forces between an atom and its own copies, the nearest 3.3 Å away, so an atom that moved alone could be far faster. The root mean square of all the frequencies at Γ, with the three acoustic ones as zero, is 344 cm⁻¹."]}, "run_times": {"this_calculation": ["VASP, AM05 forces in one displaced cell for Γ phonons, 5 runs (8 atoms, 1,125 k-points): 2.4 to 7.8 min each on 16 vCPUs, summing to 29 min."]}}